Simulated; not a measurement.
{"formula": "RbSrCrF6", "space_group": "Imma", "property": "a calculation that gave no result", "of": {"calculation": "magnetocrystalline anisotropy", "settings": {"functional": "r2SCAN", "self-consistent": false}}, "method": {"name": "magnetocrystalline anisotropy, for the crystal as relaxed in r²SCAN+U (U = 1 eV on Cr)", "program": "dft"}, "notes": ["The remaining notes are on the crystal's structure and ground state.", "In our tests on five chlorides and bromides, the gap in r²SCAN with a U was up to 1.5 eV too narrow. We have tested no fluoride, whose gap may be several eV too narrow.", "r²SCAN+U can choose the wrong magnetic order, or give one to a crystal that really has none."], "caution": "The crystal's structure or ground state is in some doubt; see the notes after the results.", "structure": {"cell": {"a": 7.373, "b": 7.967, "c": 10.11}, "sites": [["Rb", "4e", 0, 0.25, 0.5949], ["Sr", "4a", 0, 0, 0], ["Cr", "4c", 0.25, 0.25, 0.25], ["F", "4e", 0, 0.25, 0.1876], ["F", "4e", 0, 0.25, 0.8756], ["F", "16j", 0.2136, 0.0821, 0.3798]], "relaxed_in": "r²SCAN+U (U = 1 eV on Cr)", "starting_structure": "a calculated one from the Alexandria database"}, "ground_state": {"method": "r²SCAN+U", "program": "dft", "energy_above_hull_meV_per_atom": 26, "magnetic_order": "ferromagnetic", "kind_of_order_is_decided_in_this_method": false}, "notes_on_the_results": {"notes": ["The anisotropy is not settled, since the spins' response to spin–orbit coupling comes out unstable in second variation. Self-consistent runs, which don't need that response, weren't made. An unstable response may be the method's fault, or the calculated collinear order may be no minimum.", "The remaining notes are on the crystal's structure and ground state.", "The magnetic order is undecided, since the lowest states are too close to rank with confidence.", "The gap depends on the order: in r²SCAN+U and on the same k-points, another state, with opposed spins and no net moment, has a gap that is 0.06 eV wider."]}, "run_times": {"this_calculation": ["r²SCAN single point with force-theorem magnetic anisotropy, stopped by an error, 3 runs (18 atoms, 3×3×3 k-mesh, spin-polarised): 24 to 44 s each on 16 vCPUs (Intel Xeon), summing to 94 s.", "r²SCAN single point (18 atoms, 3×3×3 k-mesh, spin-polarised): 27 s on 4 vCPUs (Intel Xeon).", "pymatgen, Ewald sums of magnetic dipoles: 1 s on 4 vCPUs (AMD EPYC).", "Together these used 27 vCPU-minutes."]}}